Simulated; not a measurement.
{"formula": "RbCuPdF5", "space_group": "Pnma", "property": "band gap and magnetic moments under pressure", "method": {"name": "r²SCAN, from cells of slightly less and more volume with the shape and atoms relaxed, at 0 K", "program": "dft", "known_error": "In our tests of r²SCAN on nine mostly stiff crystals without moments, the gap's dE/d ln V was on average 1.0 eV from the measured one and its dE/dP 7 meV per GPa, though a soft crystal's error per GPa can be many times that, and those tests say nothing of a magnet's slopes."}, "notes": ["The remaining notes are on the crystal's structure and ground state.", "r²SCAN can choose the wrong magnetic order, or give one to a crystal that really has none."], "caution": "The crystal's structure or ground state is in some doubt; see the notes after the results.", "structure": {"cell": {"a": 6.243, "b": 7.164, "c": 10.801}, "sites": [["Rb", "4c", 0.0292, 0.25, 0.3509], ["Cu", "4a", 0, 0, 0], ["Pd", "4c", 0.1958, 0.25, 0.6989], ["F", "4c", 0.0315, 0.25, 0.0615], ["F", "8d", 0.1659, 0.0501, 0.8218], ["F", "8d", 0.2205, 0.056, 0.567]], "relaxed_in": "r²SCAN", "starting_structure": "a calculated one from the Materials Project"}, "values": {"gap_slope_with_pressure_meV_per_GPa": -38.7, "gap_slope_with_log_volume_eV": 1.2, "least_direct_gap_slope_with_log_volume_eV": 1.2, "log_moment_slope_with_log_volume": -0.05, "hydrostatic_bulk_modulus_GPa": 31.1}, "ground_state": {"method": "r²SCAN", "program": "dft", "energy_above_hull_meV_per_atom": 11, "band_gap_eV": 0.72, "magnetic_order": "antiferromagnetic"}, "notes_on_the_results": {"notes": ["With 2% less and more volume (steps of 0.02 in ln V), and the shape and atoms relaxed, in the same magnetic order, the pressure changes by +0.66 and −0.58 GPa, which is a bulk modulus of 31.1 GPa. Each 1% of volume changes a by 0.84%, b by −0.01% and c by 0.17%.", "The r²SCAN gap changes by −24 meV when squeezed and by +24 meV when stretched, so dE/d ln V is 1.20 eV and dE/dP is −38.7 meV per GPa.", "The gap stays direct, so the least direct gap has nearly the same slope.", "The integral of the spin density's size, which is 0.13 μB per atom, changes by +0.09% when squeezed and by −0.10% when stretched, so d ln m/d ln V is −0.05.", "The remaining notes are on the crystal's structure and ground state.", "Without a U, the gap in r²SCAN of a compound with moments on an open d shell can be several times too narrow."]}, "run_times": {"this_property": ["r²SCAN relaxation in a fixed cell, 6 runs (32 atoms, 90 k-points, spin-polarised): from 59 s (1 step) to 3.1 min (5 steps) on 16 vCPUs (Intel Xeon), summing to 12 min.", "r²SCAN single point with band energies, 3 runs (32 atoms, 90 k-points, bands at 39 k-points, spin-polarised): 49 to 75 s each on 16 vCPUs (Intel Xeon), summing to 3.0 min.", "Together these used 3.9 vCPU-hours."]}}